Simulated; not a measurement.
{"series": "desorption of a radical, as the face changes (reaction: C₂H₅* → C₂H₅(g); crystal: InP; cover of the other sites: none; other atom's group: nothing; at a surface In atom)", "what_changes": "the face", "about": "These values are gathered from the members' own records, and the series may have further members that aren't given here. A pair of members is compared in the methods that have both. The methods disagree on it if two put it in opposite orders, each by more than any stated margin, and it's otherwise too close to tell if one is within that margin. Signs are counted likewise. A percentage is null where the mean size is within the margin. Agreement between methods doesn't show that they're right.", "quantities": [{"quantity": "the desorption energy, in eV", "methods_and_checks": ["Plane-wave PAW DFT on slabs in the DFT code, with no zero-point terms. A learned potential proposed the structures, r²SCAN+rVV10 converged them, and any other method is a single point on those. Too few measurements were found to check this sort of step. Against the measured barrier to methyl's desorption from GaAs(001), whose face and coverage needn't be ours, r²SCAN+rVV10 was 0.37 eV too low (19% of its size). On the same structures the error was 0.26 eV (13%) in HSE06-D3(BJ), 0.36 eV (18%) in rev-vdW-DF2, 0.74 eV (38%) in RPBE. RPBE has no dispersion term, so can put a state that dispersion binds, as it does a large adsorbed molecule, far too high. The methods' agreement is therefore also counted without it."], "members": [{"member": "(001)-2×4 with mixed dimers", "r²SCAN+rVV10": 0.92, "HSE06-D3(BJ)": 0.96, "rev-vdW-DF2": 1.06, "RPBE": 0.8}, {"member": "(110)", "r²SCAN+rVV10": 0.8, "HSE06-D3(BJ)": 0.89, "rev-vdW-DF2": 0.9, "RPBE": 0.44}, {"member": "(111)A-2×2", "note": "The program warned of one of its states in rev-vdW-DF2.", "r²SCAN+rVV10": 0.84, "HSE06-D3(BJ)": 0.79, "rev-vdW-DF2": 0.99, "RPBE": 0.6}], "agreement": {"margin": 0.03, "all methods but RPBE": {"on_each_member's_sign": {"agree": 3, "disagree": 0}, "on_each_pair's_order": {"agree": 2, "disagree": 1}}, "all methods": {"on_each_member's_sign": {"agree": 3, "disagree": 0}, "on_each_pair's_order": {"agree": 2, "disagree": 1}}, "HSE06-D3(BJ) against r²SCAN+rVV10": {"on_each_member's_sign": {"agree": 3, "disagree": 0}, "on_each_pair's_order": {"agree": 2, "disagree": 1}, "mean_difference": 0.0267, "mean_absolute_difference_as_percent_of_the_mean_size": 7.0, "mean_absolute_difference_in_changes_between_members_as_percent_of_their_mean_size": 116.7}, "rev-vdW-DF2 against r²SCAN+rVV10": {"on_each_member's_sign": {"agree": 3, "disagree": 0}, "on_each_pair's_order": {"agree": 3, "disagree": 0}, "mean_difference": 0.13, "mean_absolute_difference_as_percent_of_the_mean_size": 15.2, "mean_absolute_difference_in_changes_between_members_as_percent_of_their_mean_size": 41.7}, "RPBE against r²SCAN+rVV10": {"on_each_member's_sign": {"agree": 3, "disagree": 0}, "on_each_pair's_order": {"agree": 3, "disagree": 0}, "mean_difference": -0.24, "mean_absolute_difference_as_percent_of_the_mean_size": 28.1, "mean_absolute_difference_in_changes_between_members_as_percent_of_their_mean_size": 200.0}}}]}